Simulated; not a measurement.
{"formula": "Ba2P2Se6", "space_group": "P2_1/c", "property": "point defect", "of": {"defect": "N on Se's site", "site": ["Se", "4e", 0.1455, 0.2022, 0.9633]}, "method": {"name": "r²SCAN+rVV10 supercell at one k-point, searched from several starting structures in PBEsol, corrected for its size, and set against HSE06's band edges", "program": "VASP 6.6.1, with our DFT code for the band edges and the permittivity, and pydefect 0.10.1 for the correction", "known_error": "Twenty-four acceptors' levels were 0.26 eV from measured ones on average, and mostly too deep; formation energies were 0.5 eV off for Schottky and Frenkel pairs, nearly all in halides, and a like calculation of neutral oxygen vacancies was 0.8 eV off."}, "notes": ["N₂ is taken as no richer than at 1000 K and 1 bar, and all else is at 0 K.", "The remaining notes are on the crystal's structure and ground state.", "The gap in r²SCAN+rVV10 is typically 20 to 30% too narrow, by our tests."], "caution": "Some of these results are doubtful; see the notes after them.", "structure": {"cell": {"a": 7.045, "b": 7.857, "c": 12.437, "beta": 123.68}, "sites": [["Ba", "4e", 0.2099, 0.0921, 0.2499], ["P", "4e", 0.1049, 0.6117, 0.0598], ["Se", "4e", 0.1455, 0.2022, 0.9633], ["Se", "4e", 0.2839, 0.7063, 0.9734], ["Se", "4e", 0.3257, 0.5175, 0.2571]], "relaxed_in": "r²SCAN+rVV10", "starting_structure": "a measured one from the Crystallography Open Database"}, "values": {"host_band_gap_eV": 3.13, "stable_charges": [1, 0, -1], "transition_levels": [{"charges": "+1/0", "above_valence_band_eV": 0.24, "below_conduction_band_eV": 2.89}, {"charges": "0/-1", "above_valence_band_eV": 0.9, "below_conduction_band_eV": 2.23}], "formation_energy_with_fermi_level_at_valence_band_top_eV": {"+1": 2.24, "0": 2.48, "-1": 3.38}, "formation_energy_with_fermi_level_in_mid_gap_eV": 1.82, "growth_for_these_energies": {"favours_the_defect": "most", "chemical_potentials_from_elements_at_0_K_eV": {"N": -1.03, "Se": -0.64}, "in_equilibrium_with": ["N₂ gas at 1000 K and 1 bar", "elemental P", "solid BaSe from the Materials Project"]}, "unpaired_electrons": {"+1": 0, "0": 1, "-1": 0}, "capture_of_a_carrier": {"charge_before": 0, "captures": "electron", "zero_phonon_line_eV": 2.23, "relaxation_energy_eV": 0.79, "mean_phonon_energy_meV": 40, "huang_rhys_factor": null, "classical_barrier_to_nonradiative_capture_eV": 0.66, "emission_peak_if_radiative_eV": 1.44, "emission_width_at_300_K_eV": 0.52}}, "ground_state": {"method": "r²SCAN+rVV10", "program": "our DFT code", "energy_above_hull_meV_per_atom": 0, "magnetic_order": "none"}, "notes_on_the_results": {"notes": ["Charges from +1 to −1 were calculated, in a supercell of 60 atoms whose images lie 10.6 Å apart. There, at one mean-value k-point, away from Γ, VASP relaxed twelve defect structures with PBEsol, and then, with r²SCAN+rVV10, the best at each charge that the defect held. A relaxation stops, often at its first step in the second functional, once it is predicted to gain under 4 meV more in the first or 8 meV in the second, and that gain is counted. One that runs out of steps may have up to 50 meV left. The size correction (after Kumagai and Oba) uses a static permittivity of 8.8 to 10.3 by axis. Of three sites it is on the one that is lowest at a charge of −1, by 0.15 and 0.15 eV in PBEsol. Its other charges were started only there, and on another site its levels may differ.", "Aligned by the mean electrostatic potential, HSE06's valence-band top lies 0.33 eV below r²SCAN+rVV10's, and its conduction-band bottom 0.26 eV above r²SCAN+rVV10's, whose gap is 2.54 eV with the supercell's settings. Unless it is said below, a deep level stays put while those edges move, so its depth changes by that edge's shift.", "At a charge of −1, it has 1 P at 1.56 Å, where Se had 1 P at 2.18 Å, and lies 0.5 Å off the site. At a charge of 0, with one unpaired electron and 62% of the atoms' spin on one N, it has 1 P at 1.59 Å, where Se had 1 P at 2.18 Å, and lies 1.0 Å off the site. At a charge of +1, it has 1 P at 1.63 Å, where Se had 1 P at 2.18 Å, and lies 1.5 Å off the site.", "At a charge of 0 the defect can capture an electron from the conduction-band bottom, which frees 2.23 eV. The atoms then move, by 7.3 amu^½ Å in mass-weighted distance, and give 0.79 eV to phonons, so the emission peaks at 1.44 eV. Of that relaxation, 0.13 eV is the correction for the cell's size, mostly for the ions' polarisation beyond it. The motion and its forces are only those within the cell. By the forces that set off that motion, the phonons' mean energy is 40 meV, and so the Huang–Rhys factor is 20. That makes the band 0.42 eV wide at half its height in the cold, and 0.52 eV at 300 K. The two states' parabolas cross 0.66 eV up, which is the classical barrier to capture without light. Any error in HSE06's gap passes into these energies. Stiff modes rule the phonons' mean energy, and far softer ones the atoms' motion, so that Huang–Rhys factor can't be trusted. The electron is taken from its band's edge, though by this method it first traps itself in this crystal, by perhaps 0.25 eV, which would lower the zero-phonon line by as much. In our tests in GaN, this method's emission peaks were 0.15 to 0.9 eV too low.", "The level (+1/0) lies inside r²SCAN's own valence band, and would leave the gap if it moved with that edge to HSE06's. Only the nearest neighbours are listed, so longer bonds may be left out. HSE06 often makes so wide a gap too narrow, by a few tenths of an eV or, in the widest, by over 2 eV, so levels may lie further from one edge or both than is given, and one just inside the true gap may be missed. The edges' error also passes into the formation energies of charged states, and of those with a shallow or localised carrier.", "The remaining notes are on the crystal's structure and ground state.", "Learned potentials relaxed some other structures of this formula and put them higher, and DFT didn't calculate them, so one may still be lower."]}, "run_times": {"this_property": ["Our DFT code, r²SCAN single point, 2 runs (20 atoms): 11 s (24 k-points) and 58 s (72 k-points) on 4 vCPUs (Intel Xeon).", "Our DFT code, r²SCAN single point with band energies, 2 runs (20 atoms, 24 k-points): 19 s (bands at 65 k-points) and 27 s (bands at 55 k-points) on 16 vCPUs (AMD EPYC).", "Our DFT code, r²SCAN single point with band energies, 2 runs (20 atoms): 26 s (24 k-points, bands at 15 k-points) and 27 s (36 k-points, bands at 4 k-points) on 4 vCPUs.", "Our DFT code, HSE06 single point with band energies (20 atoms, 24 k-points, bands at 3 k-points): 3.5 min on 32 vCPUs (AMD EPYC).", "Our DFT code, r²SCAN DFPT Γ-point phonons, permittivity and Born charges with their ground state (20 atoms, 36 k-points, further k-points of its own for the field's response): 2.4 min on 16 vCPUs (AMD EPYC).", "pydefect, finite-size charge corrections, 13 runs: 2 to 3 s each on 4 vCPUs, summing to 29 s.", "Its runs, timed or not, include those on the perfect crystal, and any on an element, but not those behind its hull of competing phases."]}}